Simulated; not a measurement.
{"material": "amorphous SiO₂/largely crystalline HfO₂ with an oxide layer of 50% Al and 50% Lu", "family": "dipole layers between amorphous silica and largely crystalline hafnia", "design": {"dopant": "Al", "codopant": "Lu", "share": 50}, "added_cations_1e14_per_cm2": {"Al": 3.63, "Lu": 3.63}, "method": "Learned potentials made this structure. NEP89 quenched the two films, and PET-MAD relaxed them, and then, with every mass set to 25 u, melted the middle of the stack at 5000 K, held it at 3200 K for 4.5 ps, cooled it to 1400 K in 9 ps and then to 100 K, and relaxed it. r²SCAN at 500 eV (PAW, Γ point, dipole correction) then relaxed it for up to 12 steps, towards 0.12 eV/Å. Atoms tagged 0 stayed where the potentials put them, and those tagged 2 moved as one body. The undoped stacks' and crystalline oxides' values were calculated beforehand in the DFT code, with the same PAW files. A threshold shift is the vacuum step of a blank, which is the same stack with a layer of HfO₂, less this stack's.", "check_against_measurements": "This method missed its check: for six elements, differences between mean shifts were 0.32 V off, where 0.25 was allowed and predicting no change gives 0.44. That supports a large change's direction, and not its size. The other quantities are unchecked. Measured with Al alone, in other stacks: +40 mV for each 10¹⁴/cm² (Suarez-Segovia et al., IEEE Electron Device Letters), and +0.12 V for 0.56 nm of its oxide (Zheng et al., IEEE Transactions on Electron Devices, 2022). No measured shift was compared for Lu.", "limits": "There is no silicon channel, gate metal or fixed charge, and the layer was put at the interface by hand. The potentials have no explicit long-range electrostatics. PET-MAD's energies favour large dipoles more than r²SCAN's do, so it probably exaggerates differences between layers. The slab's free faces can set its gap. The melt's height is fixed by an assumed volume for each oxide, which the added thickness mostly repeats.", "note": "This is one small glass. Its step scatters from glass to glass by 0.6 to 1.2 V, depending on the layer, so only the mean of many is a prediction. A state's shares are as the DFT code divides it among the atoms, and another division would give other shares.", "zero_of_the_shifts": "The blank only adds HfO₂ to HfO₂, which should shift nothing, yet its vacuum step lies 0.26 ± 0.05 V from that of the stack with no layer, for an unknown cause. So the zero of these shifts is unsure by about that much, and those from the blank were mostly more negative than the measured ones. This layer's mean shift is negative from the blank and positive from the stack with no layer, so the calculation doesn't show which way it moves a threshold.", "threshold_shift_of_all_cells_V": {"mean": -0.135, "standard_error": 0.084, "cells": 128, "mean_from_the_stack_with_no_layer": 0.13}, "r2SCAN": {"vacuum_step_hafnia_less_silica_eV": -1.463, "slab_gap_eV": 4.077, "highest_filled_state_shares": {"O": 0.93, "Si": 0.02, "Hf": 0.0, "Al": 0.01, "Lu": 0.04}, "lowest_empty_state_shares": {"O": 0.39, "Si": 0.0, "Hf": 0.61, "Al": 0.0, "Lu": 0.0}, "threshold_shift_V": 0.075, "largest_force_left_eV_per_angstrom": 0.077, "dopants": {"Al": {"effective_coordination_number": 4.41, "oxygen_bond_angstrom": 1.801, "share_of_its_oxygens_on_Si": 0.41, "share_of_its_oxygens_on_Hf": 0.47}, "Lu": {"effective_coordination_number": 4.97, "oxygen_bond_angstrom": 2.187, "share_of_its_oxygens_on_Si": 0.65, "share_of_its_oxygens_on_Hf": 0.35}}, "Si_O_Si_bridges": 40, "oxygens_on_one_Si": 15, "O_O_bonds": 0}, "structure_from_the_learned_potentials": {"cell_angstrom": [10.5, 10.5, 29.0], "elements": "O O O Si O O Si Si O O O O O O Si O O Si Si O O O Si O O Si Si Si Si O O O Si Si O O O O O O O O O Si O Si O O O O O O Si Si Si O Si O Si O Si O O Si O Si Si O O O O O O O Hf O O O Hf O O O Hf O O O O Hf Hf Hf O Hf Hf Hf O Hf Hf O Hf O Hf Hf O O O Hf Hf O O O O O Hf O O O Hf O O O Hf Hf O Hf O Hf Hf O O O O O O O O O Hf O O O O O O O O Al Lu O O Lu O Lu O Al O Al Al Lu O O O O O O", "tags": "00101011101100111000011000001111010101111000110011001100011111110000110021212221121112122211212111211121221221111212221222212111111222112222121211111111111111111111", "positions_angstrom": [[1.993, 1.491, 8.987], [4.124, 2.274, 7.59], [7.843, 4.514, 13.277], [9.264, 4.665, 6.066], [8.956, 8.786, 10.023], [5.684, 2.677, 5.559], [4.905, 9.236, 9.544], [2.639, 5.121, 10.299], [8.026, 0.833, 10.336], [8.797, 4.752, 7.62], [10.049, 6.638, 11.577], [1.268, 5.679, 9.526], [2.145, 7.383, 8.05], [10.11, 0.345, 8.742], [5.674, 6.067, 9.89], [9.726, 9.247, 12.399], [3.05, 3.57, 9.955], [0.971, 0.713, 7.98], [4.201, 2.12, 5.984], [4.209, 0.537, 5.622], [8.827, 8.846, 6.076], [5.209, 4.519, 13.366], [8.709, 10.253, 9.329], [0.707, 1.694, 6.697], [6.186, 9.282, 6.055], [2.077, 8.446, 6.818], [9.853, 7.606, 6.385], [4.667, 9.713, 6.443], [4.362, 4.549, 14.778], [3.403, 7.689, 12.056], [6.668, 3.057, 11.476], [6.612, 4.976, 9.002], [0.854, 7.152, 9.015], [8.058, 2.321, 10.992], [7.365, 2.613, 7.69], [5.652, 10.04, 10.804], [4.688, 10.034, 8.032], [3.329, 9.266, 10.004], [0.198, 4.448, 13.135], [1.966, 9.814, 12.401], [3.419, 5.867, 14.813], [10.065, 7.369, 8.012], [2.804, 2.816, 5.411], [7.881, 3.848, 8.607], [4.71, 1.158, 12.799], [5.767, 0.01, 12.402], [1.689, 9.894, 7.422], [1.978, 3.761, 7.688], [0.993, 8.259, 10.382], [6.258, 5.773, 11.406], [3.549, 8.567, 6.142], [7.71, 10.076, 8.079], [2.532, 8.761, 11.306], [0.706, 5.854, 12.573], [2.926, 2.761, 8.557], [8.186, 3.61, 5.393], [1.425, 3.113, 6.303], [5.639, 7.718, 9.473], [9.905, 8.232, 11.249], [5.543, 9.251, 13.442], [6.515, 4.457, 12.388], [7.175, 0.433, 13.152], [2.523, 0.88, 14.475], [1.946, 9.907, 14.074], [9.304, 6.249, 5.649], [7.235, 2.443, 6.067], [7.643, 9.903, 6.468], [7.726, 0.898, 5.777], [8.675, 3.33, 9.872], [9.133, 2.252, 12.167], [0.268, 4.088, 5.732], [0.856, 7.983, 5.834], [8.251, 4.813, 23.555], [6.67, 10.102, 17.478], [1.707, 3.06, 23.179], [0.441, 9.96, 14.614], [8.249, 1.314, 23.55], [0.236, 10.062, 21.793], [9.622, 8.311, 22.08], [3.962, 2.875, 17.838], [0.674, 1.106, 16.62], [0.234, 3.063, 21.792], [5.399, 8.273, 17.854], [0.94, 6.881, 13.766], [1.087, 6.26, 18.64], [2.958, 10.068, 21.596], [4.163, 8.306, 19.945], [1.708, 10.062, 23.181], [1.708, 6.56, 23.174], [6.958, 6.561, 23.182], [4.105, 10.044, 17.917], [2.874, 2.896, 19.476], [4.374, 8.313, 22.077], [2.926, 10.014, 19.512], [3.002, 8.313, 23.547], [8.038, 10.042, 19.365], [7.826, 6.53, 19.46], [6.35, 6.453, 17.971], [6.954, 3.061, 23.179], [4.206, 1.302, 19.912], [7.838, 3.061, 19.492], [10.287, 4.83, 17.976], [0.559, 1.312, 23.607], [9.399, 8.274, 19.889], [3.002, 4.811, 23.545], [9.622, 1.312, 22.08], [0.038, 1.588, 18.423], [5.811, 8.315, 23.607], [5.484, 3.06, 21.789], [3.456, 3.186, 14.762], [9.286, 1.362, 20.018], [9.176, 3.071, 17.923], [5.398, 1.26, 17.976], [2.96, 6.563, 21.591], [3.771, 6.898, 17.706], [5.486, 6.563, 21.793], [4.369, 1.311, 22.079], [0.561, 4.814, 23.605], [9.5, 10.284, 17.993], [8.21, 10.062, 21.596], [6.957, 10.062, 23.179], [9.62, 4.812, 22.08], [8.252, 8.312, 23.553], [5.332, 4.678, 18.016], [0.561, 8.309, 23.606], [2.843, 6.761, 19.43], [6.568, 9.994, 15.265], [1.148, 3.427, 18.663], [1.685, 1.108, 19.483], [1.604, 8.547, 19.319], [6.705, 4.754, 19.712], [8.208, 6.562, 21.597], [0.236, 6.561, 21.785], [5.81, 4.811, 23.604], [6.821, 1.182, 19.514], [6.489, 3.028, 17.899], [4.373, 4.811, 22.075], [5.808, 1.311, 23.606], [2.955, 3.057, 21.592], [3.0, 1.313, 23.555], [3.82, 4.835, 19.712], [8.206, 3.065, 21.595], [0.754, 4.774, 16.2], [5.488, 10.063, 21.786], [9.167, 6.561, 17.956], [10.197, 9.955, 16.284], [1.221, 2.76, 15.326], [9.831, 2.369, 14.57], [2.108, 5.393, 11.801], [9.276, 0.442, 13.524], [5.334, 4.646, 16.038], [4.323, 7.607, 13.932], [8.555, 10.098, 15.417], [0.065, 7.85, 18.524], [9.278, 4.79, 19.928], [4.137, 1.57, 14.392], [9.277, 3.542, 13.396], [1.592, 6.838, 15.697], [0.397, 8.369, 16.83], [2.76, 8.695, 14.788], [6.848, 8.398, 19.426], [5.65, 8.294, 15.831], [4.056, 5.814, 9.885], [5.307, 1.056, 15.678]]}, "structure_after_r2SCAN": {"cell_angstrom": [10.5, 10.5, 29.0], "elements": "O O O Si O O Si Si O O O O O O Si O O Si Si O O O Si O O Si Si Si Si O O O Si Si O O O O O O O O O Si O Si O O O O O O Si Si Si O Si O Si O Si O O Si O Si Si O O O O O O O Hf O O O Hf O O O Hf O O O O Hf Hf Hf O Hf Hf Hf O Hf Hf O Hf O Hf Hf O O O Hf Hf O O O O O Hf O O O Hf O O O Hf Hf O Hf O Hf Hf O O O O O O O O O Hf O O O O O O O O Al Lu O O Lu O Lu O Al O Al Al Lu O O O O O O", "tags": "00101011101100111000011000001111010101111000110011001100011111110000110021212221121112122211212111211121221221111212221222212111111222112222121211111111111111111111", "positions_angstrom": [[1.993, 1.491, 8.987], [4.124, 2.274, 7.59], [7.718, 4.369, 13.276], [9.264, 4.665, 6.066], [8.926, 8.751, 9.94], [5.684, 2.677, 5.559], [4.891, 9.18, 9.493], [2.633, 5.093, 10.278], [7.984, 0.795, 10.293], [8.797, 4.752, 7.62], [9.985, 6.583, 11.397], [1.283, 5.672, 9.491], [2.145, 7.383, 8.05], [10.11, 0.345, 8.742], [5.664, 6.032, 9.848], [9.634, 9.19, 12.306], [3.071, 3.549, 9.953], [0.971, 0.713, 7.98], [4.201, 2.12, 5.984], [4.209, 0.537, 5.622], [8.827, 8.846, 6.076], [5.074, 4.429, 13.196], [8.711, 10.24, 9.308], [0.707, 1.694, 6.697], [6.186, 9.282, 6.055], [2.077, 8.446, 6.818], [9.853, 7.606, 6.385], [4.667, 9.713, 6.443], [4.198, 4.31, 14.574], [3.308, 7.547, 11.912], [6.583, 2.998, 11.371], [6.608, 4.956, 8.97], [0.854, 7.152, 9.015], [7.993, 2.273, 10.942], [7.365, 2.613, 7.69], [5.679, 9.943, 10.726], [4.688, 10.034, 8.032], [3.321, 9.234, 9.969], [0.007, 4.352, 12.869], [1.913, 9.691, 12.357], [3.243, 5.605, 14.632], [10.065, 7.369, 8.012], [2.804, 2.816, 5.411], [7.881, 3.848, 8.607], [4.575, 0.938, 12.678], [5.688, -0.163, 12.326], [1.689, 9.894, 7.422], [1.978, 3.761, 7.688], [0.96, 8.254, 10.336], [6.245, 5.731, 11.37], [3.549, 8.567, 6.142], [7.71, 10.076, 8.079], [2.489, 8.694, 11.228], [0.588, 5.75, 12.424], [2.926, 2.761, 8.557], [8.186, 3.61, 5.393], [1.425, 3.113, 6.303], [5.623, 7.666, 9.4], [9.846, 8.185, 11.163], [5.445, 9.024, 13.294], [6.444, 4.373, 12.308], [7.047, 0.272, 13.143], [2.413, 0.614, 14.485], [1.844, 9.653, 14.02], [9.304, 6.249, 5.649], [7.235, 2.443, 6.067], [7.643, 9.903, 6.468], [7.726, 0.898, 5.777], [8.664, 3.31, 9.877], [8.983, 2.13, 12.176], [0.268, 4.088, 5.732], [0.856, 7.983, 5.834], [7.937, 4.424, 23.32], [6.434, 9.745, 17.302], [1.393, 2.671, 22.944], [0.323, 9.663, 14.51], [7.935, 0.925, 23.316], [-0.079, 9.673, 21.559], [9.308, 7.922, 21.845], [3.653, 2.487, 17.582], [0.486, 0.695, 16.503], [-0.081, 2.674, 21.557], [5.122, 7.907, 17.628], [0.77, 6.747, 13.645], [0.754, 5.853, 18.547], [2.644, 9.679, 21.361], [3.859, 7.929, 19.716], [1.394, 9.672, 22.946], [1.394, 6.171, 22.94], [6.644, 6.172, 22.948], [3.833, 9.661, 17.695], [2.581, 2.513, 19.237], [4.06, 7.924, 21.842], [2.624, 9.636, 19.279], [2.688, 7.924, 23.312], [7.747, 9.667, 19.137], [7.532, 6.151, 19.229], [6.03, 6.079, 17.782], [6.64, 2.672, 22.945], [3.907, 0.927, 19.671], [7.554, 2.683, 19.262], [10.004, 4.467, 17.721], [0.245, 0.923, 23.372], [9.095, 7.866, 19.669], [2.688, 4.422, 23.31], [9.307, 0.922, 21.845], [-0.25, 1.217, 18.237], [5.496, 7.926, 23.372], [5.17, 2.671, 21.554], [3.322, 2.937, 14.533], [8.974, 0.984, 19.797], [8.899, 2.698, 17.696], [5.12, 0.882, 17.771], [2.646, 6.174, 21.356], [3.428, 6.561, 17.45], [5.172, 6.174, 21.558], [4.055, 0.922, 21.845], [0.247, 4.425, 23.37], [9.27, 9.881, 17.827], [7.895, 9.673, 21.361], [6.643, 9.672, 22.944], [9.306, 4.423, 21.845], [7.938, 7.922, 23.318], [5.054, 4.292, 17.822], [0.247, 7.92, 23.371], [2.548, 6.385, 19.204], [6.433, 9.694, 15.128], [0.898, 3.026, 18.319], [1.387, 0.746, 19.322], [1.313, 8.166, 19.104], [6.411, 4.37, 19.496], [7.894, 6.172, 21.362], [-0.078, 6.172, 21.55], [5.496, 4.422, 23.369], [6.526, 0.807, 19.312], [6.201, 2.646, 17.689], [4.059, 4.422, 21.84], [5.494, 0.922, 23.371], [2.641, 2.668, 21.357], [2.686, 0.924, 23.32], [3.528, 4.452, 19.473], [7.892, 2.676, 21.36], [0.583, 4.519, 16.025], [5.174, 9.674, 21.552], [8.868, 6.179, 17.72], [10.03, 9.571, 16.14], [1.188, 2.427, 15.371], [9.818, 2.244, 14.513], [2.045, 5.289, 11.765], [9.167, 0.315, 13.497], [5.141, 4.324, 15.855], [4.245, 7.328, 13.767], [8.411, 9.802, 15.292], [-0.225, 7.447, 18.337], [8.991, 4.397, 19.692], [4.003, 1.313, 14.264], [9.191, 3.427, 13.37], [1.477, 6.554, 15.557], [0.165, 7.972, 16.665], [2.681, 8.428, 14.674], [6.554, 8.021, 19.203], [5.496, 7.96, 15.638], [4.051, 5.779, 9.853], [5.142, 0.743, 15.536]]}, "run_times": ["melt and quench of 2 cells with the learned potential PET-MAD, 64 runs (164 atoms): 1,995 to 9,779 s each on 4 vCPUs (AMD EPYC, Intel Xeon).", "r²SCAN relaxation, 128 runs (164 atoms): 112 to 1,323 s each on 16 vCPUs (AMD EPYC, Intel Xeon).", "HSE06 single point, 4 runs (164 atoms): 465 to 847 s each on 16 vCPUs (AMD EPYC, Intel Xeon)."]}